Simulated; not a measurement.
{"series": "Capture at the levels of Li_Ga in β-Ga₂O₃", "what_changes": "the charge", "about": "These values are gathered from the members' own records, and the series may have further members that aren't given here. A pair of members is compared in the methods that have both. The methods disagree on it if two put it in opposite orders, each by more than any stated margin, and it's otherwise too close to tell if one is within that margin. Signs are counted likewise. A percentage is null where the mean size is within the margin. Agreement between methods doesn't show that they're right.", "quantities": [{"quantity": "the level above the valence band, in eV", "methods_and_checks": ["DFT, in supercells of 120 to 224 sites, with the screened hybrid HSE06, r²SCAN with 1/ε∞ of exact exchange (DD-r²SCAN), the middle-range hybrid HISS and plain r²SCAN. Each has its own band edges and its own curves, along the line between the two charges' minima. A small v is a vacancy. HSE06's levels passed their lab check, missing 55 measured ones, mostly in Si, Ge and GaN, by 0.13 eV on average (10% of the gap), while HISS's and r²SCAN's failed it. HSE06's differences within a host missed by 0.14 eV, nearly their own mean size, its only three in oxides were about 0.4 eV too shallow, and no gate oxide or silicon nitride was checked."], "members": [{"member": "(+1/0)", "note": "It lies on site 1 of Ga's 2 kinds (4 O at a mean 1.84 Å in the crystal). Its own record has further notes.", "HSE06": 1.1, "DD-r²SCAN": 1.93, "HISS": 1.77, "r²SCAN": 0.25}, {"member": "(0/-1)", "note": "It lies on site 1 of Ga's 2 kinds (4 O at a mean 1.84 Å in the crystal). Its own record has further notes.", "DD-r²SCAN": 2.15, "HISS": 1.97, "r²SCAN": 0.61}]}, {"quantity": "the mean of the two charges' relaxation energies, in eV", "methods_and_checks": ["DFT, in supercells of 120 to 224 sites, with the screened hybrid HSE06, r²SCAN with 1/ε∞ of exact exchange (DD-r²SCAN), the middle-range hybrid HISS and plain r²SCAN. Each has its own band edges and its own curves, along the line between the two charges' minima. A small v is a vacancy. These missed their lab check: 20 in HSE06, mostly in GaN, were too large by 0.17 eV on average (53% of their mean), as an offset and not a factor, though changes within a host were good to 28%."], "members": [{"member": "(+1/0)", "note": "It lies on site 1 of Ga's 2 kinds (4 O at a mean 1.84 Å in the crystal). Its own record has further notes. r²SCAN's rests on an extended curve.", "HSE06": 1.1, "DD-r²SCAN": 1.34, "HISS": 1.43, "r²SCAN": 0.69}, {"member": "(0/-1)", "note": "It lies on site 1 of Ga's 2 kinds (4 O at a mean 1.84 Å in the crystal). Its own record has further notes. r²SCAN's rests on an extended curve.", "HSE06": 1.12, "DD-r²SCAN": 1.36, "HISS": 1.42, "r²SCAN": 0.72}], "agreement": {"margin": 0.03, "all methods": {"on_each_member's_sign": {"agree": 2, "disagree": 0}, "on_each_pair's_order": {"agree": 0, "disagree": 0}}, "DD-r²SCAN against HSE06": {"on_each_member's_sign": {"agree": 2, "disagree": 0}, "on_each_pair's_order": {"agree": 0, "disagree": 0}, "mean_difference": 0.24, "mean_absolute_difference_as_percent_of_the_mean_size": 21.6, "mean_absolute_difference_in_changes_between_members_as_percent_of_their_mean_size": null}, "HISS against HSE06": {"on_each_member's_sign": {"agree": 2, "disagree": 0}, "on_each_pair's_order": {"agree": 0, "disagree": 0}, "mean_difference": 0.315, "mean_absolute_difference_as_percent_of_the_mean_size": 28.4, "mean_absolute_difference_in_changes_between_members_as_percent_of_their_mean_size": null}, "r²SCAN against HSE06": {"on_each_member's_sign": {"agree": 2, "disagree": 0}, "on_each_pair's_order": {"agree": 0, "disagree": 0}, "mean_difference": -0.405, "mean_absolute_difference_as_percent_of_the_mean_size": 36.5, "mean_absolute_difference_in_changes_between_members_as_percent_of_their_mean_size": null}}}, {"quantity": "the classical barrier to capturing an electron, in eV, where the level is in the gap and the curves give one under 2.5", "methods_and_checks": ["DFT, in supercells of 120 to 224 sites, with the screened hybrid HSE06, r²SCAN with 1/ε∞ of exact exchange (DD-r²SCAN), the middle-range hybrid HISS and plain r²SCAN. Each has its own band edges and its own curves, along the line between the two charges' minima. A small v is a vacancy. These missed their lab check: half of 16 in HSE06 were 0.12 to 2.3 eV where the measured activation energy is under 0.09, so a high one doesn't show that the real capture is slow."], "members": [{"member": "(+1/0)", "note": "It lies on site 1 of Ga's 2 kinds (4 O at a mean 1.84 Å in the crystal). Its own record has further notes. HSE06's is not found, as the level stops moving. DD-r²SCAN's and HISS's rest on an extended curve. In HSE06 the carrier moves to other atoms on the way to the conduction band, and the curves follow it."}, {"member": "(0/-1)", "note": "It lies on site 1 of Ga's 2 kinds (4 O at a mean 1.84 Å in the crystal). Its own record has further notes. HSE06's is 0.6 to 0.8, by where the extension begins. DD-r²SCAN's, HISS's and r²SCAN's rest on an extended curve."}]}, {"quantity": "the classical barrier to capturing a hole, in eV, where the level is in the gap and the curves give one under 2.5", "methods_and_checks": ["DFT, in supercells of 120 to 224 sites, with the screened hybrid HSE06, r²SCAN with 1/ε∞ of exact exchange (DD-r²SCAN), the middle-range hybrid HISS and plain r²SCAN. Each has its own band edges and its own curves, along the line between the two charges' minima. A small v is a vacancy. These missed their lab check: half of 16 in HSE06 were 0.12 to 2.3 eV where the measured activation energy is under 0.09, so a high one doesn't show that the real capture is slow."], "members": [{"member": "(+1/0)", "note": "It lies on site 1 of Ga's 2 kinds (4 O at a mean 1.84 Å in the crystal). Its own record has further notes. DD-r²SCAN's, HISS's and r²SCAN's rest on an extended curve.", "HSE06": 0.0, "DD-r²SCAN": 0.07, "HISS": 0.02, "r²SCAN": 0.07}, {"member": "(0/-1)", "note": "It lies on site 1 of Ga's 2 kinds (4 O at a mean 1.84 Å in the crystal). Its own record has further notes. HSE06's, DD-r²SCAN's, HISS's and r²SCAN's rest on an extended curve.", "HSE06": 0.01, "DD-r²SCAN": 0.18, "HISS": 0.08, "r²SCAN": 0.0}], "agreement": {"margin": 0.03, "all methods": {"on_each_member's_sign": {"agree": 0, "disagree": 0, "too_close_to_tell": 2}, "on_each_pair's_order": {"agree": 0}}, "DD-r²SCAN against HSE06": {"on_each_member's_sign": {"agree": 0, "disagree": 0, "too_close_to_tell": 2}, "on_each_pair's_order": {"agree": 0, "disagree": 0}, "mean_difference": 0.12, "mean_absolute_difference_as_percent_of_the_mean_size": null, "mean_absolute_difference_in_changes_between_members_as_percent_of_their_mean_size": null}, "HISS against HSE06": {"on_each_member's_sign": {"agree": 0, "disagree": 0, "too_close_to_tell": 2}, "on_each_pair's_order": {"agree": 0, "disagree": 0}, "mean_difference": 0.045, "mean_absolute_difference_as_percent_of_the_mean_size": null, "mean_absolute_difference_in_changes_between_members_as_percent_of_their_mean_size": null}, "r²SCAN against HSE06": {"on_each_member's_sign": {"agree": 0, "disagree": 0, "too_close_to_tell": 2}, "on_each_pair's_order": {"agree": 0, "disagree": 0}, "mean_difference": 0.03, "mean_absolute_difference_as_percent_of_the_mean_size": null, "mean_absolute_difference_in_changes_between_members_as_percent_of_their_mean_size": null}}}]}